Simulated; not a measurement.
{"material": "amorphous SiO₂/largely crystalline HfO₂ with an oxide layer of La, at 10.9×10¹⁴ cations/cm²", "family": "thinner and thicker dipole layers between amorphous silica and largely crystalline hafnia", "design": {"dopant": "La", "codopant": null, "share": 50, "cations": 12}, "added_cations_1e14_per_cm2": {"La": 10.88}, "method": "Learned potentials made this structure. NEP89 quenched the two films, and PET-MAD relaxed them, and then, with every mass set to 25 u, melted the middle of the stack at 5000 K, held it at 3200 K for 4.5 ps, cooled it to 1400 K in 9 ps and then to 100 K, and relaxed it. r²SCAN at 500 eV (PAW, Γ point, dipole correction) then relaxed it for up to 12 steps, towards 0.12 eV/Å. Atoms tagged 0 stayed where the potentials put them, and those tagged 2 moved as one body. The undoped stacks' and crystalline oxides' values were calculated beforehand in the DFT code, with the same PAW files. A threshold shift is the vacuum step of a blank, which is the same stack with a layer of HfO₂, less this stack's. The blank's layer has as many cations as this one. What HSE06 adds to the blank is taken from a blank with eight. No cell was tested for whether bonds still join the silica to the hafnia.", "check_against_measurements": "At this dose the method failed its check. With La, Al and Y, mean shifts from the blank were 0.37 V off, where predicting no shift gives 0.29, though the three came out in the measured order. From the stack with no layer, which wasn't the check's zero, they were 0.20 V off. The measured values were interpolated or scaled from other doses, and the other elements and quantities are unchecked at this one. Measured with La alone, in other stacks: −55 mV for each 10¹⁴/cm² (Suarez-Segovia et al., IEEE Electron Device Letters), and −0.35 V from a cap of unknown dose (Sato et al., VLSI Symposium 2008).", "limits": "There is no silicon channel, gate metal or fixed charge, and the layer was put at the interface by hand. The potentials have no explicit long-range electrostatics. PET-MAD's energies favour large dipoles more than r²SCAN's do, so it probably exaggerates differences between layers. The slab's free faces can set its gap. The melt's height is fixed by an assumed volume for each oxide, which the added thickness mostly repeats.", "note": "This is one small glass. Its step scatters from glass to glass by 0.6 to 1.2 V, depending on the layer, so only the mean of many is a prediction. A state's shares are as the DFT code divides it among the atoms, and another division would give other shares.", "zero_of_the_shifts": "The blank only adds HfO₂ to HfO₂, which should shift nothing, yet its vacuum step lies 0.41 ± 0.05 V from that of the stack with no layer, for an unknown cause. So the zero of these shifts is unsure by about that much, and those from the blank were mostly more negative than the measured ones.", "threshold_shift_of_all_cells_V": {"mean": -0.911, "standard_error": 0.063, "cells": 128, "mean_from_the_stack_with_no_layer": -0.501}, "r2SCAN": {"vacuum_step_hafnia_less_silica_eV": -1.101, "slab_gap_eV": 3.952, "highest_filled_state_shares": {"O": 0.95, "Si": 0.04, "Hf": 0.0, "La": 0.02}, "lowest_empty_state_shares": {"O": 0.48, "Si": 0.01, "Hf": 0.19, "La": 0.32}, "threshold_shift_V": -1.177, "largest_force_left_eV_per_angstrom": 0.071, "dopants": {"La": {"effective_coordination_number": 5.74, "oxygen_bond_angstrom": 2.456, "share_of_its_oxygens_on_Si": 0.52, "share_of_its_oxygens_on_Hf": 0.48}}, "Si_O_Si_bridges": 38, "oxygens_on_one_Si": 20, "O_O_bonds": 0}, "structure_from_the_learned_potentials": {"cell_angstrom": [10.5, 10.5, 31.0], "elements": "O O O Si O O Si O O Si Si Si O O Si Si O Si O Si O Si Si Si O O Si O Si O O O Si Si O O Si O O Si O O Si O O O O O O O O O O Si O Si Si O O Si O O O O O O O O Si O O O O Hf Hf O O O O O O O O Hf Hf O O Hf O O O Hf O O O O Hf Hf O O O O Hf O Hf O O O Hf O Hf Hf O O O O O Hf Hf Hf O O O Hf Hf O O Hf O Hf O O O Hf O Hf O O O O Hf O Hf O La O O La O La La La O O La O O O O La La La O O La O O La La O O O O O", "tags": "011011110011110001000010000011011101011110111101000011001110011110001010212112212221211212111111112222111222212212111221122122111222221121122211111111111111111111111111111111", "positions_angstrom": [[9.99, 1.163, 5.43], [7.041, 9.567, 14.195], [3.248, 0.592, 20.17], [6.334, 0.602, 7.22], [10.213, 8.306, 9.462], [7.207, 5.901, 12.475], [6.797, 4.428, 13.117], [0.74, 3.31, 10.18], [8.33, 4.993, 7.923], [7.31, 4.896, 9.187], [1.254, 2.696, 8.792], [4.729, 8.73, 9.994], [9.676, 5.678, 11.186], [2.296, 1.463, 8.961], [10.016, 8.405, 7.811], [2.273, 7.023, 7.04], [2.165, 5.665, 6.142], [8.238, 6.36, 11.25], [5.89, 4.426, 8.507], [10.462, 2.546, 6.22], [2.137, 4.033, 8.212], [7.879, 7.685, 5.997], [5.52, 1.992, 11.746], [8.198, 4.75, 6.306], [9.816, 9.944, 7.31], [5.176, 10.099, 6.668], [4.969, 8.501, 6.89], [7.59, 0.715, 6.202], [8.061, 0.304, 14.527], [7.287, 6.341, 9.921], [8.616, 7.689, 7.435], [4.83, 1.326, 13.04], [0.763, 3.782, 14.688], [9.578, 8.914, 10.875], [2.608, 6.528, 8.566], [7.849, 3.808, 10.244], [9.007, 10.452, 5.985], [2.151, 1.166, 11.582], [4.363, 2.001, 10.575], [7.14, 10.454, 10.192], [3.659, 9.961, 10.001], [3.49, 7.952, 6.446], [10.211, 6.65, 15.406], [0.248, 9.172, 11.944], [8.738, 10.268, 10.497], [9.02, 10.387, 15.844], [8.546, 9.016, 5.234], [3.07, 5.272, 11.66], [6.987, 0.029, 8.585], [0.841, 7.789, 7.09], [8.214, 6.169, 5.463], [1.482, 3.083, 5.859], [1.809, 9.481, 14.207], [1.05, 8.494, 13.206], [6.249, 7.796, 6.152], [5.566, 3.624, 7.108], [3.536, 6.741, 12.194], [6.116, 9.306, 10.66], [8.478, 7.948, 11.558], [2.477, 4.132, 6.627], [10.492, 2.224, 7.802], [0.189, 2.599, 15.632], [6.977, 1.405, 15.141], [4.244, 7.562, 10.986], [6.842, 1.299, 11.09], [5.664, 2.043, 7.42], [4.088, 3.887, 6.48], [4.992, 8.235, 8.479], [3.075, 0.945, 10.308], [6.736, 4.058, 6.059], [2.054, 7.437, 12.442], [9.41, 3.754, 5.876], [3.48, 0.402, 23.753], [8.016, 0.172, 21.651], [2.067, 5.659, 24.238], [1.9, 2.19, 22.108], [6.956, 9.075, 22.18], [8.688, 2.16, 25.717], [8.69, 9.156, 25.718], [7.238, 5.549, 22.096], [0.952, 0.41, 23.952], [6.203, 3.911, 23.953], [0.63, 9.16, 25.764], [4.265, 5.246, 19.389], [9.984, 0.409, 25.345], [0.723, 1.626, 18.486], [3.036, 7.008, 19.292], [2.068, 9.159, 24.238], [6.371, 4.811, 14.639], [8.689, 5.661, 25.72], [7.262, 8.822, 17.922], [8.478, 3.991, 21.638], [6.001, 0.724, 20.837], [8.102, 7.457, 20.425], [7.791, 3.536, 19.78], [7.755, 2.145, 22.17], [2.975, 7.438, 21.417], [6.47, 1.899, 19.246], [8.731, 7.404, 23.76], [3.438, 9.157, 25.711], [8.732, 0.405, 23.761], [0.629, 2.16, 25.765], [9.539, 2.763, 18.764], [3.993, 5.124, 17.42], [1.235, 7.849, 18.424], [6.204, 0.412, 23.952], [3.478, 3.906, 23.754], [0.95, 3.909, 23.95], [4.731, 7.409, 25.339], [10.201, 6.686, 19.229], [7.32, 9.16, 24.245], [2.066, 2.16, 24.237], [8.987, 0.911, 13.395], [5.877, 2.16, 25.766], [5.082, 3.313, 19.3], [10.271, 5.076, 14.946], [4.542, 6.084, 21.331], [4.731, 0.408, 25.338], [9.984, 3.909, 25.344], [8.576, 10.2, 17.827], [5.353, 0.803, 17.97], [0.953, 7.408, 23.951], [6.205, 7.411, 23.954], [1.338, 3.996, 21.447], [4.731, 3.909, 25.338], [5.878, 5.659, 25.766], [8.506, 0.686, 19.746], [6.293, 7.197, 21.318], [1.989, 5.821, 22.116], [7.318, 2.16, 24.244], [3.436, 2.157, 25.708], [3.438, 5.66, 25.709], [0.631, 5.658, 25.764], [9.984, 7.408, 25.344], [9.256, 4.306, 17.613], [9.917, 7.356, 21.176], [3.48, 7.405, 23.753], [2.495, 4.12, 19.852], [4.7, 8.667, 20.933], [8.729, 3.908, 23.761], [7.319, 5.66, 24.246], [5.878, 9.162, 25.766], [4.259, 10.491, 21.695], [0.906, 6.917, 16.516], [8.282, 3.325, 15.634], [2.532, 9.335, 22.176], [4.979, 8.117, 16.038], [8.143, 6.405, 18.286], [10.492, 7.586, 14.096], [4.928, 0.28, 15.147], [3.161, 2.187, 18.252], [9.348, 2.543, 11.597], [8.693, 6.878, 15.922], [8.047, 1.817, 17.675], [3.3, 6.291, 15.71], [0.626, 3.331, 13.127], [10.022, 5.337, 21.633], [10.34, 9.359, 18.116], [9.668, 9.473, 21.593], [1.27, 5.715, 10.136], [4.82, 8.828, 18.304], [1.063, 0.206, 16.068], [1.183, 8.231, 20.487], [8.141, 3.572, 13.254], [0.92, 0.338, 20.819], [4.393, 6.737, 13.551], [2.532, 9.151, 17.571], [2.866, 3.094, 12.633], [6.649, 7.375, 14.528], [3.105, 1.29, 16.096], [2.316, 4.246, 14.829], [5.706, 3.572, 12.214], [10.189, 2.955, 20.734], [5.913, 6.604, 19.274]]}, "structure_after_r2SCAN": {"cell_angstrom": [10.5, 10.5, 31.0], "elements": "O O O Si O O Si O O Si Si Si O O Si Si O Si O Si O Si Si Si O O Si O Si O O O Si Si O O Si O O Si O O Si O O O O O O O O O O Si O Si Si O O Si O O O O O O O O Si O O O O Hf Hf O O O O O O O O Hf Hf O O Hf O O O Hf O O O O Hf Hf O O O O Hf O Hf O O O Hf O Hf Hf O O O O O Hf Hf Hf O O O Hf Hf O O Hf O Hf O O O Hf O Hf O O O O Hf O Hf O La O O La O La La La O O La O O O O La La La O O La O O La La O O O O O", "tags": "011011110011110001000010000011011101011110111101000011001110011110001010212112212221211212111111112222111222212212111221122122111222221121122211111111111111111111111111111111", "positions_angstrom": [[9.99, 1.163, 5.43], [6.962, 9.606, 14.044], [3.071, 0.71, 19.847], [6.334, 0.602, 7.22], [10.193, 8.312, 9.448], [7.175, 5.93, 12.394], [6.766, 4.444, 12.994], [0.722, 3.306, 10.156], [8.33, 4.993, 7.923], [7.31, 4.896, 9.187], [1.257, 2.695, 8.781], [4.706, 8.736, 9.986], [9.657, 5.755, 11.138], [2.263, 1.437, 8.942], [10.016, 8.405, 7.811], [2.273, 7.023, 7.04], [2.165, 5.665, 6.142], [8.216, 6.414, 11.196], [5.89, 4.426, 8.507], [10.462, 2.546, 6.22], [2.137, 4.033, 8.212], [7.879, 7.685, 5.997], [5.486, 2.042, 11.659], [8.198, 4.75, 6.306], [9.816, 9.944, 7.31], [5.176, 10.099, 6.668], [4.969, 8.501, 6.89], [7.59, 0.715, 6.202], [8.006, 0.318, 14.376], [7.276, 6.366, 9.867], [8.616, 7.689, 7.435], [4.792, 1.39, 12.96], [0.65, 3.87, 14.581], [9.549, 8.942, 10.839], [2.608, 6.528, 8.566], [7.849, 3.819, 10.236], [9.007, 10.452, 5.985], [2.151, 1.179, 11.579], [4.34, 2.004, 10.49], [7.112, 10.467, 10.188], [3.622, 9.952, 9.991], [3.49, 7.952, 6.446], [10.032, 6.694, 15.243], [0.249, 9.218, 11.862], [8.719, 10.295, 10.46], [8.936, 10.416, 15.711], [8.546, 9.016, 5.234], [3.075, 5.229, 11.598], [6.987, 0.029, 8.585], [0.841, 7.789, 7.09], [8.214, 6.169, 5.463], [1.482, 3.083, 5.859], [1.802, 9.359, 14.125], [0.999, 8.451, 13.09], [6.249, 7.796, 6.152], [5.566, 3.624, 7.108], [3.478, 6.708, 12.127], [6.084, 9.326, 10.664], [8.438, 7.998, 11.528], [2.477, 4.132, 6.627], [10.492, 2.224, 7.802], [0.071, 2.688, 15.526], [6.949, 1.448, 14.957], [4.228, 7.562, 10.975], [6.817, 1.323, 11.058], [5.664, 2.043, 7.42], [4.088, 3.887, 6.48], [4.992, 8.235, 8.479], [3.055, 0.946, 10.292], [6.736, 4.058, 6.059], [1.963, 7.36, 12.324], [9.41, 3.754, 5.876], [3.251, 0.564, 23.508], [7.814, 0.335, 21.418], [1.838, 5.82, 23.993], [1.723, 2.326, 21.866], [6.757, 9.236, 21.94], [8.459, 2.322, 25.472], [8.461, 9.318, 25.474], [7.008, 5.689, 21.872], [0.723, 0.571, 23.708], [5.974, 4.072, 23.708], [0.402, 9.321, 25.52], [4.069, 5.378, 19.215], [9.755, 0.57, 25.1], [0.598, 1.819, 18.307], [2.849, 7.139, 19.092], [1.84, 9.32, 23.993], [6.332, 4.814, 14.514], [8.46, 5.822, 25.475], [7.122, 9.018, 17.821], [8.252, 4.146, 21.402], [5.819, 0.812, 20.523], [7.902, 7.571, 20.249], [7.582, 3.701, 19.542], [7.488, 2.309, 21.928], [2.778, 7.593, 21.21], [6.269, 2.053, 18.987], [8.503, 7.565, 23.515], [3.209, 9.318, 25.466], [8.503, 0.566, 23.517], [0.401, 2.321, 25.521], [9.38, 2.899, 18.589], [3.734, 5.157, 17.265], [1.06, 7.955, 18.243], [5.975, 0.573, 23.707], [3.25, 4.068, 23.51], [0.722, 4.07, 23.705], [4.503, 7.57, 25.095], [9.994, 6.854, 19.028], [7.091, 9.321, 24.0], [1.838, 2.321, 23.992], [8.998, 0.846, 13.26], [5.649, 2.321, 25.521], [4.884, 3.449, 19.099], [10.095, 5.13, 14.773], [4.341, 6.237, 21.148], [4.502, 0.569, 25.093], [9.755, 4.07, 25.099], [8.481, 10.336, 17.685], [5.162, 1.014, 17.652], [0.724, 7.57, 23.707], [5.976, 7.572, 23.71], [1.134, 4.14, 21.244], [4.503, 4.07, 25.094], [5.65, 5.82, 25.522], [8.428, 0.886, 19.562], [6.089, 7.358, 21.109], [1.766, 5.982, 21.886], [7.09, 2.322, 24.0], [3.208, 2.318, 25.463], [3.21, 5.822, 25.464], [0.403, 5.819, 25.519], [9.755, 7.57, 25.099], [9.117, 4.454, 17.468], [9.723, 7.514, 20.984], [3.252, 7.566, 23.508], [2.294, 4.278, 19.664], [4.494, 8.826, 20.728], [8.5, 4.069, 23.517], [7.09, 5.821, 24.002], [5.649, 9.323, 25.521], [4.024, 10.676, 21.423], [0.683, 6.988, 16.376], [8.167, 3.41, 15.494], [2.334, 9.512, 21.932], [4.901, 8.199, 15.924], [7.94, 6.514, 18.12], [10.366, 7.607, 13.933], [4.877, 0.358, 15.066], [2.962, 2.484, 17.896], [9.344, 2.486, 11.526], [8.515, 6.947, 15.747], [7.897, 1.935, 17.483], [3.1, 6.538, 15.626], [0.588, 3.349, 13.04], [9.801, 5.493, 21.42], [10.273, 9.56, 18.001], [9.464, 9.618, 21.361], [1.231, 5.701, 10.114], [4.642, 9.01, 18.161], [0.957, 0.243, 15.824], [1.0, 8.365, 20.284], [8.089, 3.559, 13.124], [0.716, 0.476, 20.49], [4.279, 6.748, 13.514], [2.399, 9.142, 17.254], [2.857, 3.095, 12.679], [6.52, 7.419, 14.375], [2.94, 1.431, 15.77], [2.173, 4.4, 14.768], [5.655, 3.627, 12.094], [9.98, 3.112, 20.554], [5.702, 6.747, 19.072]]}, "run_times": ["melt and quench of 2 cells with the learned potential PET-MAD, 64 runs (174 atoms): 2,395 to 6,739 s each on 4 vCPUs (AMD EPYC, Intel Xeon).", "r²SCAN relaxation, 128 runs (174 atoms): 139 to 1,175 s each on 16 vCPUs (AMD EPYC, Intel Xeon).", "HSE06 single point, 4 runs (174 atoms): 492 to 1,382 s each on 16 vCPUs (AMD EPYC, Intel Xeon)."]}